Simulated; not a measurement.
{"formula": "Ta3Nb4W2", "space_group": "C2/m", "property": "orbital make-up of the electronic states", "method": {"name": "r²SCAN, with Löwdin's projections of the states", "program": "our DFT code", "known_error": "In our tests on 61 crystals, our DFT code and VASP agreed within 0.05 eV on a centre and 1 point on a share nine times in ten, but another choice of orbitals often changes a share by 10 to 60% of itself, and typically moves a centre by 0.1 eV, or by 0.3 for an early metal's d and 0.7 for a metal's p."}, "notes": ["Our DFT code projects the states on free atoms' orbitals, made orthogonal by Löwdin's method, and our own script averages over energy, so counts and shares are approximate.", "A shell's centre is the mean energy of the middle 80% of its filled states, over all its element's atoms, and its marks are the means around their 10% and 90% points. Its count includes its share of the bonds, so a formally empty shell has one too.", "Energies are from the Fermi level, and states are counted down to −17 eV. A shell may have gaps between its marks, so its centre is a mean and needn't be a level. Weight in a distant band can pull a mark far out, and the centre too.", "Densities of states are of both spins, and are converged to about 5%, except beside narrow peaks and in dips. Those at the Fermi level are averaged over about 0.1 eV, so beside a steep edge they take in its tail.", "The rest of the states lies in shells that aren't named, such as most elements' outer s, or in no orbital, as between the atoms. Most metals' empty p shells aren't projected on, so their neighbours' counts and shares take in part of that weight.", "These states are calculated without spin–orbit coupling, which would split Ta 5d and W 5d."], "structure": {"cell": {"a": 13.868, "b": 3.251, "c": 7.342, "beta": 108.34}, "sites": [["Ta", "2a", 0, 0, 0], ["Ta", "4i", 0.1114, 0, 0.6767], ["Nb", "4i", 0.2195, 0, 0.3266], ["Nb", "4i", 0.4434, 0, 0.6664], ["W", "4i", 0.3306, 0, 0.9984]], "relaxed_in": "r²SCAN", "starting_structure": "a calculated one from the Alexandria database"}, "values": {"filled_shells": {"Ta 5d": {"electrons_per_atom": 3.9, "centre_eV": -1.85, "lower_mark_eV": -3.8, "upper_mark_eV": -0.4}, "Nb 4d": {"electrons_per_atom": 4.3, "centre_eV": -1.73, "lower_mark_eV": -3.7, "upper_mark_eV": -0.3}, "W 5d": {"electrons_per_atom": 5.0, "centre_eV": -2.11, "lower_mark_eV": -4.0, "upper_mark_eV": -0.5}}, "states_at_the_fermi_level_per_eV_per_atom": 1.04, "mean_states_per_eV_per_atom_in_ranges_from_the_fermi_level": {"−1.5 to 0 eV": 1.35, "−0.3 to 0 eV": 1.26, "0 to 0.3 eV": 0.9, "0 to 1.5 eV": 0.52}, "shares_at_the_fermi_level_percent": {"Nb 4d": 44, "Ta 5d": 27, "W 5d": 14, "the rest": 15}, "states_at_the_fermi_level_per_eV_per_atom_of_its_element": {"Ta 5d": 0.85, "Nb 4d": 1.02, "W 5d": 0.67}}, "ground_state": {"method": "r²SCAN", "program": "our DFT code", "energy_above_hull_meV_per_atom": 22, "magnetic_order": "none"}, "notes_on_the_results": {"notes": ["Within 1.5 eV of the Fermi level the density of states, per eV and atom and averaged over about 0.1 eV, is highest (1.65) at −0.45 eV. It stays above half of that from −2.12 to +0.23 eV, which reaches beyond those 1.5 eV. Within 1.5 eV of the Fermi level it is lowest (0.36) at +0.80 eV."]}, "run_times": {"this_property": ["Our DFT code, r²SCAN single point with density of states (9 atoms, 605 k-points, 4,410-point k-mesh for the density of states): 66 s on 16 vCPUs (AMD EPYC)."]}}